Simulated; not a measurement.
{"formula": "Nb2Rh5Pt5", "space_group": "C2/m", "property": "optical response and colour of a metal", "method": {"name": "r²SCAN", "program": "dft", "known_error": "In our tests on 21 metals, its reflectance near 633 nm missed the measured one by 4 percentage points in the median, but by 19 to 28 in copper, TiN and AuAl₂, and in an earlier test by 38 in VN."}, "notes": ["The spectrum is that of independent particles, without local fields or spin–orbit coupling. The free electrons' damping isn't calculated, but taken as 0.1 eV. The transitions between bands are smeared by 0.1 eV, and their lifetimes, which would smooth peaks and dips, are left out.", "A reflectance is a flat surface's at normal incidence, and the colour is that of its mirror reflection in daylight. They and ε are means over polarisations. The film is free-standing and has that mean ε, and the sunlight is AM1.5G. The sphere is far smaller than the wavelength, and a value for a range is a mean over photon energy.", "The lowest plasmon is taken as the first energy at which ε₁ rises through zero with an ε₂ under 2, or under 5 if that zero is sharp."], "values": {"unscreened_plasma_energy_of_free_electrons_eV": 3.54, "least_unscreened_plasma_energy_over_polarisations_eV": 3.07, "polarisation_of_plasmon_and_onset": "in the direction in which the crystal conducts best", "lowest_plasmon_eV": null, "interband_onset_eV": null, "reflectance_percent": {"450 nm": 67, "550 nm": 66, "633 nm": 66, "650 nm": 66}, "permittivity_at_633_nm": {"ε1": -2.3, "ε2": 41}, "interband_ε2": {"0.5 eV": 132, "0.75 eV": 83, "1 eV": 66, "1.25 eV": 51, "1.5 eV": 47, "2 eV": 41, "3 eV": 26, "5 eV": 6.8}, "plasmonic_quality_−ε1/ε2_at_633_nm": 0.06, "colour_CIELAB": {"L*": 85, "a*": 0, "b*": -1, "C*": 1}, "sunlight_absorbed_by_an_opaque_piece_percent": 31, "daylight_through_a_10_nm_film_percent": 10, "width_of_hyperbolic_range_eV": 0.0, "absorption_of_a_small_sphere_in_water_um2_per_um3": {"400 to 700 nm": 7.8, "700 to 1350 nm": 2.8}, "mean_interband_ε2_from_800_to_2500_nm": 70}, "structure": {"cell": {"a": 11.652, "b": 3.89, "c": 8.748, "beta": 115.72}, "sites": [["Nb", "4i", 0.0867, 0, 0.7509], ["Rh", "2a", 0, 0, 0], ["Rh", "4i", 0.1674, 0, 0.5003], ["Rh", "4i", 0.2588, 0, 0.2564], ["Pt", "2d", 0, 0.5, 0.5], ["Pt", "4i", 0.3342, 0, 0.9972], ["Pt", "4i", 0.4185, 0, 0.7481]], "relaxed_in": "r²SCAN", "starting_structure": "a calculated one from the Alexandria database"}, "ground_state": {"method": "r²SCAN", "program": "dft", "energy_above_hull_meV_per_atom": 5, "magnetic_order": "none"}, "notes_on_the_results": {"notes": ["The free electrons' plasma energy is 3.54 eV (3.8 along b, 3.7 at 6° from c and 3.1 nearly perpendicular to the bc plane). The plasmon is given for light polarised in the direction in which the crystal conducts best. That polarisation's ε₁ first rises through zero at 1.33 eV, but with an ε₂ of 48 that is too damped to count as a plasmon. That polarisation has no plasmon up to 24 eV.", "For light polarised in the direction in which the crystal conducts best, the ε₂ of the transitions between bands is already over 1 at 0.3 eV, the lowest energy that is looked at, so no onset is given.", "At 633 nm, by axis, ε is −8.7 + 34i at 36° from c, −0.32 + 44i along b and 1.9 + 44i at 11° from a.", "The absorption of a small sphere of it in water has no strong, clear peak between 0.5 and 5 eV, but rises to 62 μm² per μm³ by 5 eV. The sphere's plasmon needs ε₁ near −3.5 and a small ε₂.", "From 1.23 eV to 2.16 eV, ε₁ is negative for one polarisation and positive for another, and that is the widest of several such stretches. But to count as hyperbolic it has to be larger in size than ε₂ in both, and no such range is 0.05 eV wide. Within that stretch it comes nearest at 1.60 eV, where ε is −13 + 44i nearly perpendicular to the ab plane and 5.9 + 48i at 8° from a."]}, "run_times": {"this_property": ["r²SCAN single point with independent-particle optics (12 atoms, 400 k-points, 218 bands, k·p interpolation between the k-points): 62 s on 16 vCPUs (AMD EPYC)."]}}